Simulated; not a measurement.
{"formula": "Ni14AlSb", "space_group": "P4/mmm", "property": "magnetocrystalline anisotropy and orbital moments", "method": {"name": "r²SCAN with spin–orbit coupling, in the projected form, by second variation, summed by tetrahedra, without the spins' canting", "program": "dft", "known_error": "On 20 ferromagnetic metals in our tests, given their measured structures and orders, it had the measured easy direction for 16 and the anisotropy constant within a factor of two for 10, but another order can reverse its sign. r²SCAN has no unique form for spins that can tilt. On 60 random magnets with small cells, in the DFT code but with smearing, older PAW data and coarser k-meshes, the spin–orbit part in its multicollinear form, which we trust less, differed from the projected form's by a median of 21%, and had the other sign for 6."}, "notes": ["The anisotropy is for 0 K, and includes the dipolar energy. We haven't tested the orbital moments against measurements.", "An element's sites are numbered as they come in the structure.", "The remaining notes are on the crystal's structure and ground state.", "r²SCAN can give a metal moments that are too large, or that the real one lacks, and can choose the wrong order."], "caution": "Some of these results are doubtful; see the notes after them.", "values": {"anisotropy_constant_MJ_per_m3": 0.14, "anisotropy_energy_meV_per_magnetic_atom": 0.013, "easy_axis": "c", "direction_is_clear_of_the_k_point_error": false, "spin_magnetisation_T": 0.5, "orbital_moments_μB": {"spins along c": {"Ni1": 0.069, "Ni2": 0.076, "Ni3": 0.012, "Ni4": 0.049, "Ni5": 0.039}, "spins along a": {"Ni1": 0.073, "Ni2": 0.083, "Ni3": 0.014, "Ni4": 0.052, "Ni5": 0.035}}}, "structure": {"cell": {"a": 5.036, "c": 7.056}, "sites": [["Ni", "1a", 0, 0, 0], ["Ni", "1c", 0.5, 0.5, 0], ["Ni", "2e", 0, 0.5, 0.5], ["Ni", "2f", 0, 0.5, 0], ["Ni", "8r", 0.2459, 0.2459, 0.2389], ["Al", "1b", 0, 0, 0.5], ["Sb", "1d", 0.5, 0.5, 0.5]], "relaxed_in": "r²SCAN", "starting_structure": "a calculated one from the Alexandria database"}, "ground_state": {"method": "r²SCAN", "program": "dft", "energy_above_hull_meV_per_atom": 45, "magnetic_order": "ferromagnetic", "kind_of_order_is_decided_in_this_method": false}, "notes_on_the_results": {"notes": ["Spin–orbit coupling is added to the collinear state by second variation. In r²SCAN the spin moments within atomic spheres are Ni1 0.88, Ni2 0.95, Ni3 0.22, Ni4 0.81, Ni5 0.58, Al −0.04 μB.", "The easy axis comes out as c. Spins at right angles to it, along a, cost 0.0131 meV per magnetic atom more, so K = 0.141 MJ/m³, to within about 0.078 from the k-points and how they are summed. K is too near its error, so which direction is easier isn't settled.", "In meV per magnetic atom, the energy along a less that along c is made of +0.0254 from spin–orbit coupling in second variation with smearing, −0.0100 from removing the smearing and −0.0023 from the dipolar fields between the atoms (without a sample's shape). Half the change in each element's spin–orbit energy is Ni +0.0156, Al +0.0000, Sb +0.0101. That splits what two elements cause together equally between them, and would add up to the first part if second order were exact.", "Orbital moments are means over a site's atoms, projected on orthogonalised (Löwdin) atomic orbitals, in second variation, and positive where parallel to the atom's spin.", "The anisotropy field 2|K|/M would be 0.71 T and the hardness 0.84, but no field, magnetic hardness or energy product is given as a value, since K's sign isn't settled.", "The dipolar part is summed over the spin density of the run without spin–orbit coupling. It leaves out each atom's field on itself, taking an atom to be all the points that lie nearest to it. With touching spheres as the atoms, it would be −0.0022 meV per magnetic atom, in place of −0.0023.", "In its projected form, r²SCAN sees the spin density only along the direction that is being tested, so a tilt of the spins away from that direction has no exchange field. Symmetry lets the spins cant when they lie along some of these directions. The projected form leaves out the energy of that canting, which can exceed the whole anisotropy, and reverse its sign.", "By the DFT code's own check, the state without spin–orbit coupling may be unstable. No lower one was sought, and it could have another anisotropy.", "The finest k-mesh has 1,728 points. The directions' energies are summed on it by tetrahedra, which have no smearing but converge more slowly with the k-mesh. The density, the spin and orbital moments and the elements' shares have a Gaussian smearing of 0.1 eV. The PAW data and the cutoff, of 528 eV, are the defaults of the DFT code.", "The remaining notes are on the crystal's structure and ground state.", "The magnetic order is undecided, since the lowest states are too close to rank with confidence."]}, "run_times": {"this_property": ["r²SCAN single point (16 atoms, 216 k-points, spin-polarised): 37 s on 8 vCPUs (Intel Xeon).", "NumPy and SciPy, dipolar sum over the spin density: 11 s on 8 vCPUs (Intel Xeon).", "r²SCAN single point with force-theorem magnetic anisotropy, continued from the converged state (16 atoms, 216 k-points, 1,728-point k-mesh for the non-self-consistent bands, spin-polarised): 7.5 min on 8 vCPUs (Intel Xeon).", "Together these used 66 vCPU-minutes."]}}